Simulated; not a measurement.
{"subject": "Si with Ga on 1.85% of the Si sites (9.2×10²⁰ cm⁻³)", "series": ["Dopants on 1.85% of the Si sites of Si (9.2×10²⁰ cm⁻³)", "Ga in Si"], "host": {"name": "Si", "space_group": "Fd-3m", "conventional_vectors_ang": {"a": [5.444, 0.0, 0.0], "b": [0.0, 5.444, 0.0], "c": [0.0, 0.0, 5.444]}, "about": "Its lattice was relaxed beforehand in our DFT code, with r²SCAN.", "conduction_edge_at": "0.83 of the way from Γ to X", "valence_edge_at": "Γ"}, "cell": {"about": "One neutral dopant in a periodic cell with the undoped lattice, so the dopants form an ordered array, all of them substitutional, with no pairs, clusters or compensating defects. It doesn't show whether so much can be dissolved, or how much of it would be active in a real sample. In particular, one neutral dopant can't form a negative DX centre by taking another's electron.", "formula": "Si53Ga", "nearest_dopants_apart_ang": 11.5, "vectors_ang": [[0.0, 8.167, 8.167], [8.167, 0.0, 8.167], [8.167, 8.167, 0.0]]}, "structure": {"method": "r²SCAN in VASP 6.6.1 (our patched build), on a k-mesh of 3×3×3, through Γ, with our own optimiser. PBEsol first relaxed 6 starts with no symmetry in a cell of 64 atoms: the dopant on its site, with its neighbours moved out or in, with a bond broken in either of two ways, and shaken. r²SCAN then relaxed the lowest few there, each with the symmetry that it nearly had, and the best once more with no symmetry and a bond stretched. The lowest, and up to three others that might be lower at this concentration, were then relaxed in this cell. A form with less symmetry is taken only if it's lower by about 0.03 eV. In r²SCAN, a dopant whose valence differs from the replaced atom's began with a moment, and unless one is given lost it, or was lower without it. A hybrid's own relaxation, which wasn't run, might trap a carrier that this leaves free.", "site": "Si site, beside 4 Si", "point_group": "-43m", "keeps_the_site's_symmetry": true, "dopant's_move_ang": 0.0, "bonds_ang": ["Si 2.379", "Si 2.379", "Si 2.379", "Si 2.379"], "the_replaced_atom's_bonds_ang": ["Si 2.357", "Si 2.357", "Si 2.357", "Si 2.357"], "atoms_near_the_dopant_ang": ["Ga 0.000 0.000 0.000", "Si -1.373 1.373 1.373", "Si 1.373 -1.373 1.373", "Si -1.373 -1.373 -1.373", "Si 1.373 1.373 -1.373", "Si 2.722 2.722 -0.011", "Si -2.722 -2.722 -0.011", "Si 2.722 -0.011 2.722", "Si 0.011 -2.722 2.722", "Si -2.722 -0.011 -2.722", "Si 0.011 2.722 -2.722", "Si -0.011 2.722 2.722", "Si -2.722 0.011 2.722", "Si -2.722 2.722 0.011", "Si -0.011 -2.722 -2.722", "Si 2.722 0.011 -2.722", "Si 2.722 -2.722 0.011"]}, "lattice_strain": {"method": "r²SCAN in VASP 6.6.1 (our patched build): the doped cell's stress, less the undoped cell's and corrected for the plane waves' cutoff and the forces left on its atoms, over the host's stiffness. This is the strain that would free the cell, to first order, averaged over the dopant's orientations. It includes the free carriers' own effect. The bands below are at the undoped lattice, and the gap's further change is the undoped host's under this strain, in r²SCAN.", "known_error": "Against measured lattices, for 17 dopants in Si, Ge, diamond, GaAs, GaSb and two oxides, the median error in the strain over the dopants' density was 0.25 Å³, or 9%, with every sign right, which passed our check. In those oxides, Nb's in SrTiO₃ was 1% too large, and Sn's in In₂O₃ 37% too small. It has no layered host.", "mean_linear_strain_percent": 0.086, "linear_strain_over_the_dopants'_density_ang3": 0.94, "gap's_further_change_eV": 0.004}, "bands": {"method": "Each method is a self-consistent run in VASP 6.6.1 (our patched build) on the structure above, with a Gaussian smearing of 0.08 eV and no spin–orbit coupling. Our own script unfolds its orbitals by projecting them on the host's Bloch states. A doped cell's band edge is where most of the weight of the host's edge state has gone, so the dopant's own states may lie in the gap beyond it. Where the dopant splits degenerate states, an edge or valley is the mean of those that fold onto one k-point of the cell. Changes are from the same cell with no dopant, and an edge's own shift is against the mean potential at the cores of the host's atoms beyond the dopant's neighbours. A share on an atom is that of the weight within all the atoms' spheres. Carriers count as free where over half of their orbital (or 35%, if that gives a whole number of them) lies on the host's few states nearest the edge, or nearly all on its nearest dozen, and the edge itself holds some. Two filled orbitals that share one such state evenly count as one. The plane waves reach 430 eV, with the PAW files Ga_d_GW and Si_GW. The undoped host's Fermi surface for that many carriers comes from fine k-meshes of its primitive cell, in the same method, at 0 K, and gives the rigid bands' values. The unfolded band's shift and slope at 4 pairs of k-points then give the values with the dopant, and those with the same carriers in a uniform background in its place. Those points lie away from the array's Bragg planes, on HSE06's surface for the nearest of 0.5, 1, 2 or 3 carriers in the cell. An ordered array also slows an orbital just by mixing in the host's states that it folds nearby, as a random alloy wouldn't. So the slope is divided by that which the same mixture of up to 14 of the nearest would have in the rigid bands. The Fermi level and the edges keep the array's repulsion between those states, except among nearly level ones, whose mean is taken. The optical mass is ne²/ε₀ωp², with ωp unscreened, so a measured plasma edge lies lower by about √ε∞. It has no enhancement by phonons. None of these functionals has the carriers' dynamical screening, which narrows a real doped crystal's gap, and only the hybrid has part of their exchange. The array folds host states near the valence edge onto each other, and the dopant's self-consistent potential mixes them. The scattering potential is the root-mean-square matrix element between those that first become nearly level, about 0.38 eV from the edge and 0.67 Å⁻¹ apart, times the cell's volume. Where a second band is nearly level at the same wavevector, the mean includes the element with it too, which may be zero by symmetry. In the Born approximation the rate of scattering between them goes as its square. It isn't a mobility, and says nothing of scattering between other states. It's left out where the dopant mixes them strongly with further levels.", "known_error": "The masses missed our check against measured plasma energies: for 10 pairs of host and dopant, HSE06's median error was 32%, and the meta-GGAs' 19 to 34%. In HSE06, Mo in In₂O₃ got no mass, and counts as a miss. P in Ge was within 1%, Sn in In₂O₃ about 10% too light, C in GaAs 45% too heavy, and Nb in SrTiO₃ 65% too light. Two labs' masses for Al in ZnO themselves differ by a factor of 1.8. The rise of the absorption edge, or of the Fermi level over the valence edge, missed our check: for 10 donors in oxides and GaN, HSE06's was always above the measured one, by a median of 0.24 eV, or 82%, and the meta-GGAs' by 0.23 to 0.29 eV. It had the right order in 39 of the 41 pairs of one lab's samples that differ by over 0.05 eV. The gap's narrowing by carriers missed our check: for Si in β-Ga₂O₃ and Zn in GaAs, HSE06 gave only about 12% of that inferred from measurements, and the meta-GGAs about 5%. In our tests on F in ZnO and Al in Si, a cutoff of 620 eV with finer grids moved the meta-GGAs' change of gap, Fermi level and mass by at most 1%. For Al in 54 atoms of Si, a finer k-mesh moved HSE06's by 3%, 1% and under 1%. The array's shape matters. For 147 dopants in two shapes of cell, scaled to one concentration, r²SCAN's change of gap differed by a median of 0.012 eV (28% of it), and for one in ten by over 0.04 eV, or more than its own size. Between two shapes of cell, for 120 donors and acceptors in r²SCAN, the dopant's effect on the Fermi level differed by a median of 0.006 eV (2% of its depth), and for one in ten by over 0.04 eV (9%). Its effect on the mass differed by under 4% of the mass for nine in ten.", "HSE06, a screened hybrid": {"k_mesh": "2×2×2, through Γ", "spin": "It was run without spin.", "outcome": "Each dopant gives 1 free hole to the host's valence band, or 9.2×10²⁰ cm⁻³.", "undoped_gap_eV": 1.149, "gap_change_eV": -0.146, "conduction_edge": {"shift_eV": 0.066, "weight_kept_percent": 99, "on_the_dopant_percent": 1.6}, "valence_edge": {"shift_eV": 0.212, "weight_kept_percent": 89, "on_the_dopant_percent": 8.2, "split_between": [{"shift_eV": -0.606, "weight_percent": 10}, {"shift_eV": 0.212, "weight_percent": 89}]}, "free_holes": {"with_the_dopant": {"fermi_level_below_the_valence_edge_eV": 0.297, "fermi_level_below_the_conduction_edge_eV": 1.3, "optical_mass_in_electron_masses": 0.369, "unscreened_plasma_energy_eV": 1.85}, "undoped_in_a_uniform_background": {"gap_change_eV": -0.014, "fermi_level_below_the_valence_edge_eV": 0.294, "optical_mass_in_electron_masses": 0.366, "unscreened_plasma_energy_eV": 1.86}, "undoped_with_rigid_bands": {"fermi_level_below_the_valence_edge_eV": 0.283, "optical_mass_in_electron_masses": 0.37, "unscreened_plasma_energy_eV": 1.85, "states_at_the_fermi_level_per_eV_cm3": 5.1e+21}}, "band_at_the_fermi_surface": {"slope_over_the_undoped_band's": 1.0, "at_each_pair_of_k_points": [1.01, 1.0, 1.0, 1.0], "with_only_the_seven_nearest_put_down_to_the_array": 1.0, "with_the_array's_own_slowing": 0.92, "weight_kept_percent": 87, "on_the_dopant_percent": 8.4, "mostly_in_its_shell": "p", "on_the_replaced_atom_when_undoped_percent": 1.9}, "scattering_potential_for_holes_eV_ang3": 47.0}, "r²SCAN, a meta-GGA": {"k_mesh": "6×6×6, through Γ", "spin": "It was run without spin.", "outcome": "Each dopant gives 1 free hole to the host's valence band, or 9.2×10²⁰ cm⁻³.", "undoped_gap_eV": 0.779, "gap_change_eV": -0.104, "conduction_edge": {"shift_eV": 0.068, "weight_kept_percent": 99, "on_the_dopant_percent": 1.6}, "valence_edge": {"shift_eV": 0.172, "weight_kept_percent": 90, "on_the_dopant_percent": 8.0, "split_between": [{"shift_eV": -0.608, "weight_percent": 9}, {"shift_eV": 0.172, "weight_percent": 90}]}, "free_holes": {"with_the_dopant": {"fermi_level_below_the_valence_edge_eV": 0.289, "fermi_level_below_the_conduction_edge_eV": 0.964, "optical_mass_in_electron_masses": 0.369, "unscreened_plasma_energy_eV": 1.85}, "undoped_in_a_uniform_background": {"gap_change_eV": 0.019, "fermi_level_below_the_valence_edge_eV": 0.286, "optical_mass_in_electron_masses": 0.367, "unscreened_plasma_energy_eV": 1.86}, "undoped_with_rigid_bands": {"fermi_level_below_the_valence_edge_eV": 0.286, "optical_mass_in_electron_masses": 0.366, "unscreened_plasma_energy_eV": 1.86, "states_at_the_fermi_level_per_eV_cm3": 5.1e+21}, "rigid_bands'_change_with_spin_orbit_coupling": {"fermi_level's_depth_eV": 0.015, "optical_mass_percent": 2}}, "band_at_the_fermi_surface": {"slope_over_the_undoped_band's": 0.99, "at_each_pair_of_k_points": [0.99, 0.99, 0.99, 0.99], "with_only_the_seven_nearest_put_down_to_the_array": 0.99, "with_the_array's_own_slowing": 0.92, "weight_kept_percent": 87, "on_the_dopant_percent": 8.2, "mostly_in_its_shell": "p", "on_the_replaced_atom_when_undoped_percent": 1.9}, "scattering_potential_for_holes_eV_ang3": 44.0}, "TASK, a meta-GGA made for band gaps": {"k_mesh": "6×6×6, through Γ", "spin": "It was run without spin.", "outcome": "Each dopant gives 1 free hole to the host's valence band, or 9.2×10²⁰ cm⁻³.", "undoped_gap_eV": 1.024, "gap_change_eV": -0.109, "conduction_edge": {"shift_eV": 0.074, "weight_kept_percent": 99, "on_the_dopant_percent": 1.6}, "valence_edge": {"shift_eV": 0.183, "weight_kept_percent": 91, "on_the_dopant_percent": 7.6, "split_between": [{"shift_eV": -0.705, "weight_percent": 8}, {"shift_eV": 0.183, "weight_percent": 91}]}, "free_holes": {"with_the_dopant": {"fermi_level_below_the_valence_edge_eV": 0.324, "fermi_level_below_the_conduction_edge_eV": 1.239, "optical_mass_in_electron_masses": 0.336, "unscreened_plasma_energy_eV": 1.94}, "undoped_in_a_uniform_background": {"gap_change_eV": 0.02, "fermi_level_below_the_valence_edge_eV": 0.323, "optical_mass_in_electron_masses": 0.334, "unscreened_plasma_energy_eV": 1.95}, "undoped_with_rigid_bands": {"fermi_level_below_the_valence_edge_eV": 0.323, "optical_mass_in_electron_masses": 0.333, "unscreened_plasma_energy_eV": 1.95, "states_at_the_fermi_level_per_eV_cm3": 4.5e+21}}, "band_at_the_fermi_surface": {"slope_over_the_undoped_band's": 0.99, "at_each_pair_of_k_points": [0.99, 0.99, 0.99, 0.99], "with_only_the_seven_nearest_put_down_to_the_array": 0.99, "with_the_array's_own_slowing": 0.93, "weight_kept_percent": 88, "on_the_dopant_percent": 8.0, "mostly_in_its_shell": "p", "on_the_replaced_atom_when_undoped_percent": 1.9}, "scattering_potential_for_holes_eV_ang3": 43.0}, "LAK, a meta-GGA made for gaps and bonding": {"k_mesh": "6×6×6, through Γ", "spin": "It was run without spin.", "outcome": "Each dopant gives 1 free hole to the host's valence band, or 9.2×10²⁰ cm⁻³.", "undoped_gap_eV": 1.136, "gap_change_eV": -0.114, "conduction_edge": {"shift_eV": 0.07, "weight_kept_percent": 99, "on_the_dopant_percent": 1.5}, "valence_edge": {"shift_eV": 0.184, "weight_kept_percent": 88, "on_the_dopant_percent": 8.5, "split_between": [{"shift_eV": -0.586, "weight_percent": 11}, {"shift_eV": 0.184, "weight_percent": 88}]}, "free_holes": {"with_the_dopant": {"fermi_level_below_the_valence_edge_eV": 0.283, "fermi_level_below_the_conduction_edge_eV": 1.304, "optical_mass_in_electron_masses": 0.389, "unscreened_plasma_energy_eV": 1.8}, "undoped_in_a_uniform_background": {"gap_change_eV": 0.019, "fermi_level_below_the_valence_edge_eV": 0.283, "optical_mass_in_electron_masses": 0.384, "unscreened_plasma_energy_eV": 1.82}, "undoped_with_rigid_bands": {"fermi_level_below_the_valence_edge_eV": 0.283, "optical_mass_in_electron_masses": 0.382, "unscreened_plasma_energy_eV": 1.82, "states_at_the_fermi_level_per_eV_cm3": 5.2e+21}}, "band_at_the_fermi_surface": {"slope_over_the_undoped_band's": 0.98, "at_each_pair_of_k_points": [0.98, 0.98, 0.99, 0.99], "with_only_the_seven_nearest_put_down_to_the_array": 0.98, "with_the_array's_own_slowing": 0.9, "weight_kept_percent": 85, "on_the_dopant_percent": 9.0, "mostly_in_its_shell": "p", "on_the_replaced_atom_when_undoped_percent": 1.9}, "scattering_potential_for_holes_eV_ang3": 44.0}, "agreement": "The methods agree on the number of free carriers. At the undoped lattice the gap narrows in HSE06, r²SCAN, TASK and LAK. Against the rigid bands', the optical mass changes by no more than 8% in HSE06, r²SCAN, TASK and LAK."}, "run_times": ["PBEsol relaxation of a doped cell in VASP, 6 runs (64 atoms): 161 to 376 s each on 8 vCPUs (AMD EPYC, Intel Xeon).", "r²SCAN relaxation of a doped cell in VASP, 2 runs (54 to 64 atoms): 313 to 581 s each on 16 vCPUs (AMD EPYC).", "r²SCAN relaxation of a doped cell in VASP (64 atoms): 1,424 s on 32 vCPUs (AMD EPYC).", "r²SCAN bands of the doped cell in VASP (54 atoms): 600 s on 32 vCPUs (AMD EPYC).", "r²SCAN stress of the doped cell in VASP (54 atoms): 1,193 s on 16 vCPUs (AMD EPYC).", "r²SCAN stress of the undoped cell in VASP (54 atoms): 1,090 s on 16 vCPUs (AMD EPYC).", "r²SCAN bands of the undoped cell in VASP (54 atoms): 582 s on 32 vCPUs (AMD EPYC).", "r²SCAN bands of the undoped cell with carriers in a uniform background in VASP (54 atoms): 470 s on 32 vCPUs (AMD EPYC).", "TASK bands of the doped cell in VASP (54 atoms): 350 s on 32 vCPUs (AMD EPYC).", "TASK bands of the undoped cell in VASP (54 atoms): 555 s on 32 vCPUs (AMD EPYC).", "TASK bands of the undoped cell with carriers in a uniform background in VASP (54 atoms): 467 s on 32 vCPUs (AMD EPYC).", "LAK bands of the doped cell in VASP (54 atoms): 342 s on 32 vCPUs (AMD EPYC).", "LAK bands of the undoped cell in VASP (54 atoms): 324 s on 32 vCPUs (AMD EPYC).", "LAK bands of the undoped cell with carriers in a uniform background in VASP (54 atoms): 937 s on 32 vCPUs (AMD EPYC).", "HSE06 bands of the doped cell in VASP (54 atoms): 1,402 s on 32 vCPUs (Intel Xeon).", "HSE06 bands of the undoped cell in VASP (54 atoms): 1,868 s on 32 vCPUs (AMD EPYC).", "HSE06 bands of the undoped cell with carriers in a uniform background in VASP (54 atoms): 1,751 s on 32 vCPUs (AMD EPYC)."]}